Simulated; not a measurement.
{"formula": "BaCdSbH", "space_group": "P4/nmm", "property": "orbital make-up of the electronic states", "method": {"name": "r²SCAN+rVV10, with Löwdin's projections of the states", "program": "our DFT code", "known_error": "In our tests on 61 crystals, our DFT code and VASP agreed within 0.05 eV on a centre and 1 point on a share nine times in ten, but another choice of orbitals often changes a share by 10 to 60% of itself, and typically moves a centre by 0.1 eV, or by 0.3 for an early metal's d and 0.7 for a metal's p."}, "notes": ["Our DFT code projects the states on free atoms' orbitals, made orthogonal by Löwdin's method, and our own script averages over energy, so counts and shares are approximate.", "A shell's centre is the mean energy of the middle 80% of its filled states, over all its element's atoms, and its marks are the means around their 10% and 90% points. Its count includes its share of the bonds, so a formally empty shell has one too.", "In our tests against measurement (in arXiv:1505.05245 and arXiv:2007.11150), r²SCAN put the d states of Zn and Cd 1.6 to 3.2 eV too high.", "Energies are from the valence-band top, and states are counted down to −12 eV, or −17 for Ba 5p, Cd 4d, Sb 5s and Sb 5p. A shell may have gaps between its marks, so its centre is a mean and needn't be a level. Weight in a distant band can pull a mark far out, and the centre too.", "The shares of the highest filled and the lowest empty state are means over any states that are degenerate with them. Those within 0.3 eV can differ, since a flatter band nearby can outweigh that state.", "The empty d shell of Ba is projected on for the shares, and not for the counts.", "The d shell of Ba is wide enough to take in part of the neighbours' states, so its weight in the filled states can be too high.", "These states are calculated without spin–orbit coupling, which would split Ba 5p and Sb 5p, and could mix or swap the make-up of the band edges.", "The remaining notes are on the crystal's structure and ground state.", "With spin–orbit coupling a gap in r²SCAN+rVV10 is usually too narrow, so it needn't be nearer the real one than the gap without."], "caution": "Some of these results are doubtful; see the notes after them.", "structure": {"origin_choice": 2, "cell": {"a": 4.66, "c": 9.205}, "sites": [["Ba", "2c", 0.25, 0.25, 0.3601], ["Cd", "2a", 0.75, 0.25, 0], ["Sb", "2c", 0.25, 0.25, 0.8052], ["H", "2b", 0.75, 0.25, 0.5]], "relaxed_in": "r²SCAN+rVV10", "starting_structure": "a calculated one, made by putting other elements into a structure from the Materials Project or the Crystallography Open Database and relaxing it with the learned potential PET-OMat"}, "values": {"filled_shells": {"Ba 5p": {"electrons_per_atom": 6.0, "centre_eV": -13.38, "lower_mark_eV": -13.7, "upper_mark_eV": -13.0}, "Cd 4d": {"electrons_per_atom": 10.0, "centre_eV": -9.27, "lower_mark_eV": -9.9, "upper_mark_eV": -8.8}, "Sb 5s": {"electrons_per_atom": 1.8, "centre_eV": -9.16, "lower_mark_eV": -10.3, "upper_mark_eV": -5.7}, "Sb 5p": {"electrons_per_atom": 4.6, "centre_eV": -2.27, "lower_mark_eV": -4.9, "upper_mark_eV": -0.8}, "H 1s": {"electrons_per_atom": 1.6, "centre_eV": -2.67, "lower_mark_eV": -3.2, "upper_mark_eV": -1.8}}, "shares_within_0.3_eV_of_the_valence_band_top_percent": {"Sb 5p": 80, "H 1s": 8, "Ba 5d": 6, "Cd 4d": 2, "the rest": 4}, "shares_within_0.3_eV_of_the_conduction_band_bottom_percent": {"Ba 5d": 18, "Sb 5p": 4, "H 1s": 1, "Cd 4d": 1, "the rest": 76}, "shares_of_the_highest_filled_state_percent": {"Sb 5p": 73, "H 1s": 18, "Ba 5d": 2, "Cd 4d": 1, "Sb 5s": 1, "the rest": 5}, "shares_of_the_lowest_empty_state_percent": {"Ba 5d": 23, "Cd 4d": 1, "the rest": 76}}, "ground_state": {"method": "r²SCAN+rVV10", "program": "our DFT code", "energy_above_hull_meV_per_atom": 45, "magnetic_order": "none"}, "notes_on_the_results": {"notes": ["The highest energy at which Ba 5p holds most of the states is −13.12 eV, and the next band begins 2.65 eV above that.", "The rest of the states lies in shells that aren't named, such as most elements' outer s, or in no orbital, as between the atoms. At the conduction-band bottom it is so large that the named shells are a poor description. Most metals' empty p shells aren't projected on, so their neighbours' counts and shares take in part of that weight.", "The remaining notes are on the crystal's structure and ground state.", "The crystal lies 45 meV per atom above another structure of this formula, one from our own calculations in space group P3m1.", "In r²SCAN+rVV10, a gap as narrow as this crystal's is often half the real one, or less."]}, "run_times": {"this_property": ["Our DFT code, r²SCAN+rVV10 single point with density of states, 2 runs (8 atoms, 196 k-points, 864-point k-mesh for the density of states): 17 to 21 s each on 16 vCPUs (Intel Xeon).", "Of these, the runs added for the analysis of the shells (methods run: r²SCAN+rVV10) used 5.6 vCPU-minutes.", "Of these, the runs added for the analysis of the band edges (methods run: r²SCAN+rVV10) used 4.5 vCPU-minutes.", "A calculation may also rest on runs that weren't added for it."]}}